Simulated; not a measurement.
{"formula": "Cu2Al2Se3S", "space_group": "C2", "property": "shifts of the vibrations at Γ with pressure", "method": {"name": "harmonic modes at Γ, from force constants by perturbation theory in r²SCAN, in cells with 2% less and more volume, with the shape and atoms relaxed", "program": "The DFT code, with our own scripts for the modes and their slopes", "known_error": "In our tests on 14 insulators without moments, half of 62 measured slopes, all under 10 cm⁻¹ per GPa, were met within 0.4, and nine in ten within 1.1."}, "notes": ["A Grüneisen parameter is −d ln ν/d ln V, and a slope is that times the frequency over the bulk modulus, both at zero pressure and 0 K.", "In our tests, two codes' Grüneisen parameters differed by up to 0.15 for lines above 170 cm⁻¹, and mostly by up to 0.4 for those from 90 to 150, and none under 90 was compared. For a line near 90 cm⁻¹ that pressure softens fast, they were −5.9 and −4.4.", "Polar modes are taken at their transverse frequencies.", "The cell's angles change too, so the axes' changes needn't add up to the volume's.", "The remaining notes are on the crystal's structure and ground state.", "r²SCAN puts Cu's and Ag's filled d levels too high, so such a compound's gap is typically 0.6 to 1.1 eV too narrow, and can close."], "values": {"highest_mode_slope_cm-1_per_GPa": 8.3, "highest_mode_gruneisen_parameter": 1.53, "least_gruneisen_parameter_of_modes_from_50_cm-1": -0.9, "modes": [{"frequency_cm-1": 66, "symmetry": "A", "allowed_in": "Raman and infrared", "gruneisen_parameter": -0.9, "slope_cm-1_per_GPa": -0.8, "kinetic_energy_and_motion": "Cu 63%, Se 30%"}, {"frequency_cm-1": 71, "symmetry": "B", "allowed_in": "Raman and infrared", "gruneisen_parameter": -0.6, "slope_cm-1_per_GPa": -0.5, "kinetic_energy_and_motion": "Cu 64%, Se 28%"}, {"frequency_cm-1": 97, "symmetry": "A", "allowed_in": "Raman and infrared", "gruneisen_parameter": 1.0, "slope_cm-1_per_GPa": 1.3, "kinetic_energy_and_motion": "Cu 74%, Se 18%"}, {"frequency_cm-1": 97, "symmetry": "B", "allowed_in": "Raman and infrared", "gruneisen_parameter": 0.4, "slope_cm-1_per_GPa": 0.5, "kinetic_energy_and_motion": "Cu 45%, Se 35%, Al 16%"}, {"frequency_cm-1": 116, "symmetry": "A", "allowed_in": "Raman and infrared", "gruneisen_parameter": 0.3, "slope_cm-1_per_GPa": 0.4, "kinetic_energy_and_motion": "Se 48%, Cu 35%, Al 16%"}, {"frequency_cm-1": 124, "symmetry": "B", "allowed_in": "Raman and infrared", "gruneisen_parameter": 0.8, "slope_cm-1_per_GPa": 1.3, "kinetic_energy_and_motion": "Cu 42%, Se 27%, Al 20%"}, {"frequency_cm-1": 162, "symmetry": "B", "allowed_in": "Raman and infrared", "gruneisen_parameter": 1.6, "slope_cm-1_per_GPa": 3.4, "kinetic_energy_and_motion": "Se 49%, Cu 37%"}, {"frequency_cm-1": 167, "symmetry": "A", "allowed_in": "Raman and infrared", "gruneisen_parameter": 2.0, "slope_cm-1_per_GPa": 4.5, "kinetic_energy_and_motion": "Se 53%, Cu 39%"}, {"frequency_cm-1": 182, "symmetry": "B", "allowed_in": "Raman and infrared", "gruneisen_parameter": 2.25, "slope_cm-1_per_GPa": 5.4, "kinetic_energy_and_motion": "Se 76%, Cu 21%"}, {"frequency_cm-1": 185, "symmetry": "A", "allowed_in": "Raman and infrared", "gruneisen_parameter": 2.6, "slope_cm-1_per_GPa": 6.4, "kinetic_energy_and_motion": "Se 66%, Cu 34%"}, {"frequency_cm-1": 186, "symmetry": "B", "allowed_in": "Raman and infrared", "gruneisen_parameter": 2.06, "slope_cm-1_per_GPa": 5.1, "kinetic_energy_and_motion": "Se 77%, Cu 21%"}, {"frequency_cm-1": 188, "symmetry": "A", "allowed_in": "Raman and infrared", "gruneisen_parameter": 1.61, "slope_cm-1_per_GPa": 4.0, "kinetic_energy_and_motion": "Se 79%, Cu 18%"}, {"frequency_cm-1": 245, "symmetry": "B", "allowed_in": "Raman and infrared", "gruneisen_parameter": 1.05, "slope_cm-1_per_GPa": 3.4, "kinetic_energy_and_motion": "Se 59%, S 24%, Al 16%"}, {"frequency_cm-1": 247, "symmetry": "A", "allowed_in": "Raman and infrared", "gruneisen_parameter": 1.31, "slope_cm-1_per_GPa": 4.3, "kinetic_energy_and_motion": "S 52%, Al 22%, Se 17%"}, {"frequency_cm-1": 278, "symmetry": "B", "allowed_in": "Raman and infrared", "gruneisen_parameter": 1.97, "slope_cm-1_per_GPa": 7.2, "kinetic_energy_and_motion": "S 85%; stretches Cu–S"}, {"frequency_cm-1": 337, "symmetry": "B", "allowed_in": "Raman and infrared", "gruneisen_parameter": 1.43, "slope_cm-1_per_GPa": 6.4, "kinetic_energy_and_motion": "Al 73%, Se 27%"}, {"frequency_cm-1": 346, "symmetry": "A", "allowed_in": "Raman and infrared", "gruneisen_parameter": 1.47, "slope_cm-1_per_GPa": 6.7, "kinetic_energy_and_motion": "Al 76%, Se 23%"}, {"frequency_cm-1": 364, "symmetry": "B", "allowed_in": "Raman and infrared", "gruneisen_parameter": 1.11, "slope_cm-1_per_GPa": 5.3, "kinetic_energy_and_motion": "Al 85%"}, {"frequency_cm-1": 366, "symmetry": "A", "allowed_in": "Raman and infrared", "gruneisen_parameter": 1.08, "slope_cm-1_per_GPa": 5.2, "kinetic_energy_and_motion": "Al 87%"}, {"frequency_cm-1": 409, "symmetry": "A", "allowed_in": "Raman and infrared", "gruneisen_parameter": 1.33, "slope_cm-1_per_GPa": 7.2, "kinetic_energy_and_motion": "Al 67%, S 31%; stretches Al–S"}, {"frequency_cm-1": 411, "symmetry": "B", "allowed_in": "Raman and infrared", "gruneisen_parameter": 1.53, "slope_cm-1_per_GPa": 8.3, "kinetic_energy_and_motion": "S 51%, Al 48%; stretches Al–S"}], "bulk_modulus_GPa": 76, "percent_change_of_axes_for_1_percent_of_volume": {"a": 0.31, "b": 0.35, "c": 0.35}}, "structure": {"cell": {"a": 12.183, "b": 5.52, "c": 5.516, "beta": 116.53}, "sites": [["Cu", "4c", 0.1179, 0, 0.8519], ["Al", "4c", 0.1227, 0.4793, 0.3787], ["Se", "2a", 0, 0.7332, 0], ["Se", "4c", 0.2502, 0.7341, 0.7502], ["S", "2b", 0, 0.2471, 0.5]], "relaxed_in": "r²SCAN", "starting_structure": "a calculated one from the Open Quantum Materials Database"}, "ground_state": {"method": "r²SCAN", "program": "dft", "energy_above_hull_meV_per_atom": 4, "magnetic_order": "none"}, "notes_on_the_results": {"notes": ["A separate calculation of its harmonic spectrum, by frozen waves, found no imaginary mode at its own wavevectors."]}, "run_times": {"this_property": ["r²SCAN relaxation in a fixed cell, 7 runs (8 atoms, 245 k-points): from 11 s (1 step) to 33 s (4 steps) on 16 vCPUs (AMD EPYC), summing to 2.5 min.", "r²SCAN DFPT Γ-point phonons with their ground state, 3 runs (8 atoms, 96 k-points): 23 to 25 s each on 16 vCPUs (AMD EPYC), summing to 72 s.", "Together these used 60 vCPU-minutes."]}}